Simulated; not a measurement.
{"formula": "Rb6ZnCoO5", "space_group": "Cm", "property": "refractive index and optical absorption", "method": {"name": "r²SCAN+U by independent particles, moved to HSE06's gap, without excitons, local fields, phonons or spin–orbit coupling", "program": "dft", "known_error": "We have no test on magnets, and in our tests on 54 other crystals with direct gaps over 1.2 eV, it missed the refractive index measured below the gap by 3% on average."}, "notes": ["In a magnet one shift for all transitions is crude, and those within an ion's own shell, which colour many such crystals, are missing.", "The onsets share the error of HSE06's gap. In our tests on 44 magnetic insulators of 3d metals, HSE06 missed the measured gap, mostly an edge of absorption, by 0.7 eV on average, and was usually too wide.", "The remaining notes are on the crystal's structure and ground state.", "In our tests on oxides, the gap in r²SCAN with a U missed measured ones by 0.5 eV on average, and was about as often too wide as too narrow.", "r²SCAN+U can choose the wrong magnetic order, or give one to a crystal that really has none."], "caution": "The crystal's structure or ground state is in some doubt; see the notes after the results.", "structure": {"cell": {"a": 7.105, "b": 11.893, "c": 6.874, "beta": 93.78}, "sites": [["Rb", "2a", 0, 0, 0], ["Rb", "2a", 0.2893, 0, 0.6365], ["Rb", "4b", 0.1398, 0.2895, 0.8273], ["Rb", "4b", 0.1435, 0.264, 0.3353], ["Zn", "2a", 0.8337, 0, 0.5229], ["Co", "2a", 0.4281, 0, 0.1487], ["O", "2a", 0.5909, 0, 0.3873], ["O", "4b", 0.3441, 0.136, 0.0573], ["O", "4b", 0.446, 0.3638, 0.6063]], "relaxed_in": "r²SCAN+U (U = 2.3 eV on Co)", "starting_structure": "a calculated one from the Open Quantum Materials Database"}, "values": {"refractive_index_at_long_wavelengths": 1.76, "electronic_permittivity": 3.11, "refractive_index_at_589_nm": 1.83, "refractive_index_at_589_nm_by_polarisation": {"at 35° from c": 1.79, "along b": 1.84, "at 39° from a": 1.87}, "birefringence_at_long_wavelengths": 0.052, "birefringence_at_589_nm": 0.084, "abbe_number": null, "onset_of_direct_absorption_at_1_per_μm_eV": 2.64, "onset_above_band_gap_eV": 0.37, "onset_of_direct_absorption_at_10_per_μm_eV": 3.93, "direct_absorption_at_589_nm_per_μm": 0, "efficiency_of_an_ideal_solar_cell_0.5_μm_thick_by_direct_absorption_percent": 8.2}, "ground_state": {"method": "r²SCAN+U", "program": "dft", "energy_above_hull_meV_per_atom": 1, "magnetic_order": "ferromagnetic", "kind_of_order_is_decided_in_this_method": false}, "notes_on_the_results": {"notes": ["Every transition is moved up by 0.75 eV, which makes the least direct gap 2.51 eV, as in HSE06. The band gap in HSE06 is 2.27 eV, and without a phonon or the flip of a spin nothing is absorbed between the two.", "The transition across r²SCAN+U's least direct gap, at Γ, is weak: its Kane energy 2|p|²/m is 0.63 eV, as a mean over polarisations. That is summed over the 2 transitions within about 0.03 eV of the lowest. The first transition at that point whose mean Kane energy is 1 eV or more lies 2.11 eV higher.", "Some polarisation reaches 1 per μm at 2.54 eV, and at 3.31 eV all of them do, a spread of 0.77 eV. The first polarisation lies at 45° from a and the last at 35° from c, 83° apart.", "Up to 10 eV, the mean ε₂, smoothed by 0.1 eV, has peaks of 1.2 at 4.4 eV, 2.6 at 5.8 eV and 2.0 at 7.1 eV.", "The mean index rises by 0.0899 from 656 to 486 nm, for an Abbe number of 9.3, which doesn't count, since the crystal absorbs at or near those wavelengths.", "Sunlight (AM1.5G) offers 9.4 mA/cm² above the band gap of 2.27 eV, of which a film 500 nm thick on a mirror, with no reflection at its front, absorbs 4.6 by direct transitions. With only the radiative loss of a perfect absorber with that gap, a film's efficiency would be 8.2%.", "The remaining notes are on the crystal's structure and ground state.", "The magnetic order is undecided, since the lowest states are too close to rank with confidence.", "The gap depends on the order: in r²SCAN+U and on the same k-points, another state, with opposed spins and no net moment, has a gap that is 0.11 eV wider."]}, "run_times": {"this_property": ["HSE06 single point with band energies (13 atoms, 3×3×3 k-mesh, bands at 5 k-points, spin-polarised): 22 s on 16 vCPUs (AMD EPYC).", "r²SCAN+U single point with independent-particle optics (13 atoms, 160 k-points, 40-point k-mesh for the optics, 118 bands, k·p interpolation between the k-points, spin-polarised): 33 s on 16 vCPUs (AMD EPYC).", "r²SCAN+U single point with independent-particle optics (13 atoms, 160 k-points, 1 k-point for the optics, 27 empty bands, spin-polarised): 49 s on 16 vCPUs (Intel Xeon).", "Together these used 28 vCPU-minutes."]}}